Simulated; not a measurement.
{"formula": "Ru2FeSn", "space_group": "Fm-3m", "property": "relaxed structure and formation energy", "method": {"name": "r²SCAN", "program": "dft", "known_error": "On magnetic metals in our tests, it missed measured formation enthalpies by 0.08 eV per atom and volumes by 2% on average."}, "notes": ["A learned potential took the relaxation's first steps, and DFT finished it. No distortion of lower symmetry was looked for, except any that an order of spins or orbitals brings, so the crystal may be unstable against one.", "The values with spin–orbit coupling rest on a further run, with no atom moved and the spins started along c. All the others leave it out.", "The hull is built from a list of measured and predicted phases of these elements, in the same method. Most of those were relaxed by a learned potential and then loosely by DFT, which in a few left the potential's cell as it was.", "In our tests the cohesive energies of 22 transition metals missed by 0.4 eV per atom on average, and a compound carries its elements' errors in proportion.", "The states at the Fermi level are averaged over about 0.1 eV.", "Our list of phases has no other structure of this formula, so none was compared.", "r²SCAN puts the magnetic metals Cr, Fe and Co too low in energy beside many of their compounds, so one that has been made can seem unstable, most of all where that element is among its competing phases. In our tests, the formation energies of CoSb, Co₂P, Zr₂Co, HfCo₂, FeGe, FeSi and Cr₃Si lay about 0.1 to 0.2 eV per atom above measured ones, but those of Pt's alloys with Cr or Fe (CrPt₃, FePt, FePt₃ and Fe₃Pt) lay about as far below. r²SCAN puts grey tin, the reference for Sn, about 0.1 eV per atom too far below white tin, the metal (against the real difference in Mehl et al., arXiv:2010.07168). So a metal's formation energy can be about 0.1 eV too high for each Sn atom, as our fit to measured intermetallics also finds, with a wide scatter. That changes its energy above the hull only where elemental Sn is a competing phase.", "r²SCAN can give a metal moments that are too large, or that the real one lacks, and can choose the wrong order."], "structure": {"cell": {"a": 6.184}, "sites": [["Ru", "8c", 0.25, 0.25, 0.25], ["Fe", "4a", 0, 0, 0], ["Sn", "4b", 0.5, 0.5, 0.5]], "relaxed_in": "r²SCAN", "before_relaxation": {"source": "a measured one from the Crystallography Open Database", "space_group": "Fm-3m", "cell": {"a": 6.202}, "sites": [["Ru", "8c", 0.25, 0.25, 0.25], ["Fe", "4a", 0, 0, 0], ["Sn", "4b", 0.5, 0.5, 0.5]]}}, "values": {"formation_energy_eV_per_atom": -0.104, "energy_above_hull_meV_per_atom": 0, "cohesive_energy_eV_per_atom": 5.23, "band_gap_eV": 0.0, "states_at_fermi_level_per_eV_per_atom": 0.47, "unenhanced_sommerfeld_coefficient_mJ_per_K2_per_mol_of_atoms": 1.11, "density_g_per_cm3": 10.58, "volume_Å3_per_atom": 14.78, "magnetic_order": "ferromagnetic", "kind_of_order_is_decided_in_this_method": true, "net_moment_μB_per_formula_unit": 4.35, "formation_energy_with_spin_orbit_eV_per_atom": -0.101, "band_gap_with_spin_orbit_eV": 0.0, "states_at_fermi_level_with_spin_orbit_per_eV_per_atom": 0.47, "dimensions_of_bonding": 3, "is_polar": false, "nearest_neighbours_Å": {"Ru–Fe": 2.68, "Ru–Sn": 2.68}, "neighbours": {"Ru": "4 Fe at 2.68 Å, 4 Sn at 2.68 Å and 6 Ru at 3.09 Å", "Fe": "8 Ru at 2.68 Å and 6 Sn at 3.09 Å", "Sn": "8 Ru at 2.68 Å and 6 Fe at 3.09 Å"}, "lowest_mixture_of_other_formulas": [{"formula": "Ru2Sn3", "space_group": "P-4c2", "share_of_atoms": 0.417, "formation_energy_eV_per_atom": -0.151, "structure_is_from": "the Materials Project"}, {"formula": "Ru", "share_of_atoms": 0.333}, {"formula": "Fe", "share_of_atoms": 0.25}], "energy_above_that_mixture_meV_per_atom": -41}, "measured": ["Measured at an unlisted temperature: a = 6.202 Å (Buschow et al., Journal of Magnetism and Magnetic Materials 38, 1, 1983; COD 1523355). The relaxed volume is 0.9% smaller.", "The measured magnetic order of its Fe atoms is ferromagnetic, at 15 K, by neutron diffraction, on a polycrystal (McCalla et al., arXiv:2105.06629, 2021).", "The measured ordered moment of its Fe atoms is 3.16 μB, at 15 K, by neutron diffraction, on a powder (Douglas et al., Physical Review B, 2016).", "A real order can be non-collinear, or repeat over a longer distance than any of the few arrangements that are calculated.", "An ordered moment that is measured by neutrons includes the orbital part, and in an antiferromagnet is lowered by zero-point fluctuations of the spins, while a calculated one is the spin within a sphere.", "Measured: saturation moment per atom 0.825 μB (Heusler, 77 K, in a field of 7 kOe).", "Measured: volume 14.91 Å³/atom (diffraction)."], "notes_on_the_results": {"notes": ["The formation energy is relative to hcp Ru, ferromagnetic bcc Fe and grey Sn.", "The relaxed crystal is itself among the listed phases, one from the Materials Project, and the Materials Project or the COD lists a sample in its space group."]}, "run_times": {"relaxation_and_ground_state": ["r²SCAN single point, 7 runs: from 3 s (4 atoms, 6×6×6 k-mesh, spin-polarised) to 28 s (8 atoms, 512 k-points, spin-polarised, light settings) on 4 vCPUs, summing to 61 s.", "r²SCAN single point, 4 runs (spin-polarised): from 7 s (8 atoms, 864 k-points) to 29 s (16 atoms, 432 k-points) on 16 vCPUs (AMD EPYC), summing to 70 s.", "r²SCAN relaxation (4 atoms, 9×9×9 k-mesh, spin-polarised, 4 steps): 14 s on 4 vCPUs (AMD EPYC).", "r²SCAN relaxation, 3 runs (spin-polarised, 4 steps): from 13 s (4 atoms, 15×15×15 k-mesh) to 33 s (8 atoms, 392 k-points) on 16 vCPUs (AMD EPYC), summing to 72 s.", "r²SCAN single point with band energies (4 atoms, 15×15×15 k-mesh, bands at 132 k-points, spin-polarised): 17 s on 4 vCPUs (AMD EPYC).", "r²SCAN single point with density of states (4 atoms, 13×13×13 k-mesh, spin-polarised): 13 s on 4 vCPUs (AMD EPYC).", "r²SCAN+SOC single point with density of states (4 atoms, 13×13×13 k-mesh): 2.1 min on 4 vCPUs (AMD EPYC 9R45).", "Together these used 53 vCPU-minutes."]}}